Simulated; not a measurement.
{"formula": "RbSrCl3", "space_group": "Pnma", "property": "refractive index and optical absorption", "method": {"name": "r²SCAN+rVV10 by independent particles, moved to HSE06's gap, without excitons, local fields, phonons or spin–orbit coupling", "program": "dft", "known_error": "In our tests on 54 crystals with direct gaps over 1.2 eV, it missed the refractive index measured below the gap by 3% on average, while Abbe numbers were about a quarter too high, and absorption near the edge was often only half the measured."}, "notes": ["The onsets rest on HSE06's gap, which is too narrow in such halides, and leave out excitons, which lower a real edge and so take back part of that error. In our tests on five, that gap lay from 1.5 eV under the measured edge of absorption to 0.3 above it.", "The remaining notes are on the crystal's structure and ground state.", "The gap of a halide in r²SCAN+rVV10 is typically 25 to 35% too narrow, by our tests."], "structure": {"cell": {"a": 7.98, "b": 10.88, "c": 7.514}, "sites": [["Rb", "4c", 0.0733, 0.25, 0.4746], ["Sr", "4a", 0, 0, 0], ["Cl", "4c", 0.4646, 0.25, 0.6088], ["Cl", "8d", 0.1981, 0.5558, 0.6918]], "relaxed_in": "r²SCAN+rVV10", "starting_structure": "a calculated one from the Materials Cloud three-dimensional crystals database, as copied in the data set Massive Atomic Diversity"}, "values": {"refractive_index_at_long_wavelengths": 1.6, "electronic_permittivity": 2.56, "refractive_index_at_589_nm": 1.62, "birefringence_at_long_wavelengths": 0.003, "birefringence_at_589_nm": 0.003, "abbe_number": 49, "onset_of_direct_absorption_at_1_per_μm_eV": 6.83, "onset_above_band_gap_eV": 0.04, "onset_of_direct_absorption_at_10_per_μm_eV": 7.6, "direct_absorption_at_589_nm_per_μm": 0, "efficiency_of_an_ideal_solar_cell_0.5_μm_thick_by_direct_absorption_percent": 0.0}, "ground_state": {"method": "r²SCAN+rVV10", "program": "dft", "energy_above_hull_meV_per_atom": 33, "magnetic_order": "none"}, "notes_on_the_results": {"notes": ["Every transition is moved up by 0.75 eV, which makes the least direct gap 6.79 eV, as in HSE06. That is also its band gap.", "The transition across r²SCAN+rVV10's least direct gap, at Γ, is allowed: its Kane energy 2|p|²/m is 2.46 eV, as a mean over polarisations (0.00 along a, 7.4 along b and 0.00 along c). Another strong transition lies only 0.04 eV higher, and isn't counted.", "The polarisations' onsets lie close together: their spread, from where one reaches 1 per μm to where all do, is 0.04 eV.", "Up to 14 eV, the mean ε₂, smoothed, has peaks of 4.0 at 8.6 eV, 3.8 at 9.5 eV and 3.0 at 11.4 eV."]}, "run_times": {"this_property": ["HSE06 single point with band energies (20 atoms, 8 k-points, bands at 6 k-points): 36 s on 16 vCPUs (AMD EPYC).", "r²SCAN+rVV10 single point with independent-particle optics, 2 runs (20 atoms, 36 k-points): 59 s (1 k-point for the optics, 89 empty bands) and 13 min (142 empty bands) on 4 vCPUs (AMD EPYC).", "Together these used 67 vCPU-minutes."]}}